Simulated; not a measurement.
{"material": "RhPb₂ on GaN(000-1)", "family": "contacts to nitride semiconductors", "design": {"semiconductor": "GaN", "face": "(000-1)", "contact": "RhPb2"}, "name": "RhPb₂ on GaN(000-1)", "semiconductor": "GaN", "semiconductor_face": "(000-1)", "contact": "RhPb2", "contact_structure": "relaxed from COD 1524519", "contact_space_group": "I4/mcm", "spin": "none, so any magnetic order is left out", "terminating_element": null, "segregated_element": null, "method": "Periodic cells of alternating semiconductor and contact, each with two interfaces and its own orientation of the contact, which takes the strain. The learned potential PET-MAD chose each cell's endings and arrangement. Our DFT code then relaxed all but the semiconductor's middle in r²SCAN (PAW, 480 eV). A barrier joins r²SCAN's Fermi level to the bulk's HSE06 band edges through the electrostatic potential in that middle, with spin–orbit coupling in the valence edge. It is the named face's, and the interface energy is the mean of that face's and the opposite one's. The interface energy is against the bulk semiconductor and the strained contact, whose strain energy is the learned potential's, at the chemical potentials given, which are in the middle of any range that is left free, and against the pure element for any added atoms. That with no reservoir has each cell at the potentials that favour it least, of those that the two crystals allow. A relaxation has settled once its forces are under 0.12 eV/Å and the next step promises under 0.03 eV, or once they are under 0.35 eV/Å and two steps have gained under 0.03 eV.", "check_against_measurements": {"summary": "This method failed its comparison with measurements on such contacts. Against published electron barriers of 13 contacts on GaN and AlN, it was 1.16 eV off (root mean square), though studies of n-type and p-type layers differ by more than that among themselves. Within one study, the difference between two contacts was 1.00 eV off, which is worse than the 0.42 eV of predicting none. AlGaN₂, BN, most compounds and interface energies are unchecked. That comparison came before the search was made to favour stoichiometric faces, and a rerun of most of its cases was still worse than predicting none. The calculated gaps of GaN and AlN are 3.15 and 5.61 eV, against a measured 3.43 (Liu et al., MRS Proceedings) and 6.02 (Physical Review B 82, 075208, 2010). So these values are this method's, and aren't known to be a real contact's.", "properties": {}}, "notes": ["on this polar face the barrier is rough, as the potential's slope in the semiconductor's middle is followed in a straight line to the face", "every interface is clean and at 0 K; the search lets the outer 3 to 4 Å of each crystal mix, which for a reactive metal can take up most or all of the contact, as that may be only 11 Å thick", "the search is short and can miss the lowest arrangement, and the barriers have no image lowering or band bending", "the k-mesh is shifted to leave out the zone's centre, so states at a band's very edge aren't sampled; a negative barrier means that the Fermi level lies in the band, and its size is rough", "VASP supplied the band edges' small steps from the k-mesh to the true extrema, and the spin–orbit shift", "in choosing the cells, any more or less N than a stoichiometric face has was priced at whichever end of the semiconductor's range of chemical potentials favours it least", "the search could add or remove outer atoms, so the element that meets the contact needn't be the one that usually ends this face"], "caution": "Some of these results are doubtful; see the notes after them.", "electron_barrier_eV": 2.37, "hole_barrier_eV": 0.79, "hse06_band_gap_eV": 3.15, "interface_energy_J_per_m2": 1.61, "interface_energy_with_no_reservoir_J_per_m2": 1.65, "values_are": "means over the cells", "cells_without_a_result": 0, "barrier_standard_error_eV": 0.31, "barrier_standard_error_is": "from these cells' scatter", "chemical_potentials_against_the_elements_eV": {"Ga": -0.65, "N": -0.65, "Rh": -0.17, "Pb": -0.08}, "cells": [{"contact_face": "(101)", "contact_strains_percent": [4.2, -1.6], "area_angstrom2": 61.6, "formula": "Ga63N63Pb28Rh15", "electron_barrier_eV": 1.93, "hole_barrier_eV": 1.22, "interface_energy_J_per_m2": 1.52, "rough_electron_barrier_at_the_opposite_face_eV": 0.54, "k_mesh": [6, 2, 1], "largest_force_eV_per_angstrom": 0.114, "relaxation_settled": true, "thickest_mixed_layer_angstrom": 0.0, "contact_atoms": 43, "contact_atoms_over_3.6_angstrom_from_the_semiconductors": 30, "structure_from_the_learned_potential": {"lattice_angstrom": [[4.783, 2.761, 0.0], [-7.971, 8.284, 0.0], [-3.585, 1.255, 39.588]], "species": ["Pb", "Pb", "Rh", "Rh", "Pb", "Pb", "Pb", "Pb", "Rh", "Rh", "Pb", "Pb", "Rh", "Ga", "Ga", "Ga", "Ga", "Ga", "Ga", "N", "N", "N", "Ga", "N", "N", "N", "N", "Ga", "Ga", "Ga", "Ga", "Ga", "Ga", "Ga", "N", "N", "N", "N", "N", "N", "N", "Ga", "Ga", "Ga", "Ga", "Ga", "Ga", "Ga", "N", "N", "N", "N", "N", "N", "N", "Ga", "Ga", "Ga", "Ga", "Ga", "Ga", "Ga", "N", "N", "N", "N", "N", "N", "N", "Ga", "Ga", "Ga", "Ga", "Ga", "Ga", "Ga", "N", "N", "N", "N", "N", "N", "N", "Ga", "Ga", "Ga", "Ga", "Ga", "Ga", "Ga", "N", "N", "N", "N", "N", "N", "N", "Ga", "Ga", "Ga", "Ga", "Ga", "Ga", "Ga", "N", "N", "N", "N", "N", "N", "N", "Ga", "Ga", "Ga", "Ga", "Ga", "Ga", "Ga", "N", "N", "N", "N", "N", "N", "N", "Ga", "Ga", "Ga", "Ga", "Ga", "Ga", "Ga", "N", "N", "N", "N", "N", "N", "N", "Pb", "Pb", "Rh", "Pb", "Rh", "Pb", "Pb", "Pb", "Rh", "Rh", "Pb", "Pb", "Pb", "Pb", "Rh", "Rh", "Pb", "Pb", "Pb", "Pb", "Rh", "Rh", "Pb", "Pb", "Pb", "Pb", "Rh", "Rh", "Pb", "Pb"], "cartesian_positions_angstrom": [[-0.134, 0.677, -16.014], [-1.669, 6.204, -16.015], [-1.68, 3.39, -15.653], [-3.198, 8.821, -15.692], [-5.238, 6.851, -15.344], [1.264, 4.023, -15.164], [-3.491, 4.283, -13.551], [-5.082, 9.56, -13.481], [-0.687, 5.118, -13.461], [-7.435, 8.055, -13.423], [-0.714, 2.278, -13.228], [-2.285, 7.674, -13.238], [-4.834, 6.62, -12.642], [-0.069, 5.493, -10.996], [-7.903, 8.239, -10.934], [-3.233, 5.568, -10.704], [-4.758, 8.241, -10.669], [-1.61, 2.774, -10.634], [-1.548, 8.32, -10.581], [-3.236, 3.679, -10.16], [3.236, 3.662, -10.107], [-1.598, 6.435, -10.096], [1.607, 2.752, -10.399], [0.001, 3.693, -10.068], [-6.362, 9.18, -10.061], [-3.186, 9.211, -10.059], [-4.774, 6.444, -9.904], [-3.216, 3.678, -8.148], [-1.594, 6.432, -8.118], [-3.192, 9.207, -8.093], [3.226, 3.677, -8.092], [-6.376, 9.174, -8.074], [-0.012, 3.708, -8.08], [-4.776, 6.438, -7.974], [1.599, 2.762, -7.509], [-1.607, 2.763, -7.508], [-1.61, 8.267, -7.456], [-3.17, 5.498, -7.464], [-4.779, 8.295, -7.438], [-0.002, 5.532, -7.475], [-3.183, 11.038, -7.455], [-4.78, 8.29, -5.48], [-3.176, 5.511, -5.498], [-1.601, 8.275, -5.493], [-1.6, 2.763, -5.52], [0.002, 5.528, -5.507], [0.001, -0.001, -5.492], [1.594, 2.764, -5.516], [-6.379, 9.21, -4.879], [-4.78, 6.437, -4.884], [-3.186, 9.207, -4.869], [-3.187, 3.674, -4.878], [-1.592, 6.437, -4.873], [3.185, 3.683, -4.889], [-0.003, 3.68, -4.894], [-6.377, 9.204, -2.917], [-4.783, 6.443, -2.917], [-3.188, 9.204, -2.917], [-3.188, 3.682, -2.917], [-1.594, 6.443, -2.917], [3.188, 3.682, -2.917], [0.0, 3.682, -2.917], [-4.783, 8.284, -2.277], [-3.188, 5.522, -2.277], [-1.594, 8.284, -2.277], [-1.594, 2.761, -2.277], [0.0, 5.522, -2.277], [0.0, 0.0, -2.277], [1.594, 2.761, -2.277], [-4.783, 8.284, -0.32], [-3.188, 5.522, -0.32], [-1.594, 8.284, -0.32], [-1.594, 2.761, -0.32], [0.0, 5.522, -0.32], [0.0, 0.0, -0.32], [1.594, 2.761, -0.32], [-6.377, 9.204, 0.32], [-4.783, 6.443, 0.32], [-3.188, 9.204, 0.32], [-3.188, 3.682, 0.32], [-1.594, 6.443, 0.32], [3.188, 3.682, 0.32], [0.0, 3.682, 0.32], [-6.377, 9.204, 2.277], [-4.783, 6.443, 2.277], [-3.188, 9.204, 2.277], [-3.188, 3.682, 2.277], [-1.594, 6.443, 2.277], [3.188, 3.682, 2.277], [0.0, 3.682, 2.277], [-4.783, 8.284, 2.917], [-3.188, 5.522, 2.917], [-1.594, 8.284, 2.917], [-1.594, 2.761, 2.917], [0.0, 5.522, 2.917], [0.0, 0.0, 2.917], [1.594, 2.761, 2.917], [-4.782, 8.292, 4.87], [-3.189, 5.526, 4.873], [-1.595, 8.296, 4.871], [-1.591, 2.759, 4.874], [0.006, 5.518, 4.864], [-0.002, 0.001, 4.882], [1.594, 2.762, 4.88], [-6.376, 9.203, 5.513], [-4.784, 6.455, 5.501], [-3.193, 9.205, 5.522], [-3.187, 3.679, 5.495], [-1.584, 6.449, 5.476], [3.185, 3.682, 5.521], [-0.002, 3.682, 5.514], [-1.56, 6.456, 7.418], [-3.188, 3.673, 7.449], [-6.372, 9.198, 7.475], [-4.786, 6.477, 7.459], [-0.011, 3.682, 7.479], [3.179, 3.681, 7.489], [-3.203, 9.2, 7.491], [-3.167, 5.541, 7.992], [-1.584, 8.284, 8.068], [-7.971, 8.287, 8.101], [0.003, 5.526, 8.1], [1.577, 2.749, 8.104], [-1.606, 2.763, 8.114], [-4.794, 8.293, 8.166], [-3.118, 5.564, 9.898], [-1.546, 8.275, 10.018], [-7.959, 8.284, 10.055], [1.541, 2.724, 10.064], [-1.641, 2.793, 10.091], [0.026, 5.553, 10.088], [-4.784, 8.277, 10.197], [3.143, 3.67, 10.609], [-4.723, 6.401, 10.651], [-3.201, 3.774, 10.664], [-0.016, 3.693, 10.673], [-3.145, 9.205, 10.658], [-1.576, 6.456, 10.701], [1.552, 0.916, 10.817], [-3.89, 5.23, 12.574], [3.152, 3.119, 12.819], [-1.427, 6.568, 12.846], [-2.42, 9.175, 12.875], [1.174, 1.044, 13.003], [-0.341, 3.732, 12.976], [-4.878, 8.265, 14.678], [1.692, 5.628, 14.853], [1.688, 2.825, 15.238], [-4.767, 5.292, 15.27], [-2.068, 6.239, 15.468], [-0.206, 0.8, 15.621], [-2.026, 9.275, 16.917], [-0.416, 3.88, 16.956], [2.44, 4.57, 17.409], [-4.036, 7.316, 17.262], [2.511, 1.635, 17.677], [-3.91, 4.374, 17.765], [-0.231, 1.049, 19.208], [-1.874, 6.564, 19.198], [-1.755, 3.674, 19.583], [-3.342, 9.113, 19.524], [1.02, 4.407, 19.936], [-5.364, 7.125, 19.889], [2.525, 1.916, 21.302], [-3.829, 4.725, 21.42], [-1.063, 5.482, 21.806], [-7.424, 8.177, 21.742], [-0.988, 2.579, 22.143], [-2.576, 8.08, 22.136]]}, "structure_relaxed_in_r2scan": {"lattice_angstrom": [[4.783, 2.761, 0.0], [-7.971, 8.284, 0.0], [-3.655, 1.161, 39.519]], "species": ["Pb", "Pb", "Rh", "Rh", "Pb", "Pb", "Pb", "Pb", "Rh", "Rh", "Pb", "Pb", "Rh", "Ga", "Ga", "Ga", "Ga", "Ga", "Ga", "N", "N", "N", "Ga", "N", "N", "N", "N", "Ga", "Ga", "Ga", "Ga", "Ga", "Ga", "Ga", "N", "N", "N", "N", "N", "N", "N", "Ga", "Ga", "Ga", "Ga", "Ga", "Ga", "Ga", "N", "N", "N", "N", "N", "N", "N", "Ga", "Ga", "Ga", "Ga", "Ga", "Ga", "Ga", "N", "N", "N", "N", "N", "N", "N", "Ga", "Ga", "Ga", "Ga", "Ga", "Ga", "Ga", "N", "N", "N", "N", "N", "N", "N", "Ga", "Ga", "Ga", "Ga", "Ga", "Ga", "Ga", "N", "N", "N", "N", "N", "N", "N", "Ga", "Ga", "Ga", "Ga", "Ga", "Ga", "Ga", "N", "N", "N", "N", "N", "N", "N", "Ga", "Ga", "Ga", "Ga", "Ga", "Ga", "Ga", "N", "N", "N", "N", "N", "N", "N", "Ga", "Ga", "Ga", "Ga", "Ga", "Ga", "Ga", "N", "N", "N", "N", "N", "N", "N", "Pb", "Pb", "Rh", "Pb", "Rh", "Pb", "Pb", "Pb", "Rh", "Rh", "Pb", "Pb", "Pb", "Pb", "Rh", "Rh", "Pb", "Pb", "Pb", "Pb", "Rh", "Rh", "Pb", "Pb", "Pb", "Pb", "Rh", "Rh", "Pb", "Pb"], "cartesian_positions_angstrom": [[-0.097, 0.662, -16.004], [-1.647, 6.219, -15.994], [-1.686, 3.424, -15.677], [-3.177, 8.877, -15.729], [-5.193, 6.846, -15.352], [1.298, 4.017, -15.14], [-3.5, 4.285, -13.583], [-5.056, 9.58, -13.505], [-0.658, 5.107, -13.455], [-7.41, 8.093, -13.389], [-0.728, 2.292, -13.255], [-2.31, 7.72, -13.265], [-4.821, 6.589, -12.639], [-0.07, 5.489, -10.99], [-7.912, 8.232, -10.917], [-3.248, 5.573, -10.728], [-4.759, 8.238, -10.702], [-1.618, 2.766, -10.676], [-1.555, 8.318, -10.616], [-3.241, 3.679, -10.16], [3.228, 3.659, -10.103], [-1.604, 6.434, -10.103], [1.599, 2.743, -10.399], [-0.007, 3.691, -10.07], [-6.366, 9.172, -10.055], [-3.191, 9.208, -10.054], [-4.785, 6.445, -9.903], [-3.218, 3.682, -8.164], [-1.599, 6.435, -8.134], [-3.194, 9.203, -8.101], [3.222, 3.679, -8.101], [-6.374, 9.171, -8.079], [-0.017, 3.709, -8.093], [-4.782, 6.438, -7.986], [1.596, 2.763, -7.504], [-1.61, 2.764, -7.504], [-1.613, 8.267, -7.449], [-3.172, 5.499, -7.462], [-4.779, 8.293, -7.43], [-0.006, 5.534, -7.477], [-3.186, 11.039, -7.454], [-4.781, 8.289, -5.48], [-3.178, 5.509, -5.502], [-1.603, 8.273, -5.494], [-1.602, 2.762, -5.524], [-0.0, 5.527, -5.513], [-0.001, -0.001, -5.495], [1.592, 2.764, -5.519], [-6.381, 9.211, -4.877], [-4.78, 6.436, -4.881], [-3.187, 9.207, -4.867], [-3.189, 3.674, -4.877], [-1.593, 6.436, -4.872], [3.184, 3.684, -4.887], [-0.004, 3.68, -4.893], [-6.377, 9.204, -2.917], [-4.783, 6.443, -2.917], [-3.188, 9.204, -2.917], [-3.188, 3.682, -2.917], [-1.594, 6.443, -2.917], [3.188, 3.682, -2.917], [0.0, 3.682, -2.917], [-4.783, 8.284, -2.277], [-3.188, 5.522, -2.277], [-1.594, 8.284, -2.277], [-1.594, 2.761, -2.277], [0.0, 5.522, -2.277], [0.0, 0.0, -2.277], [1.594, 2.761, -2.277], [-4.783, 8.284, -0.32], [-3.188, 5.522, -0.32], [-1.594, 8.284, -0.32], [-1.594, 2.761, -0.32], [0.0, 5.522, -0.32], [0.0, 0.0, -0.32], [1.594, 2.761, -0.32], [-6.377, 9.204, 0.32], [-4.783, 6.443, 0.32], [-3.188, 9.204, 0.32], [-3.188, 3.682, 0.32], [-1.594, 6.443, 0.32], [3.188, 3.682, 0.32], [0.0, 3.682, 0.32], [-6.377, 9.204, 2.277], [-4.783, 6.443, 2.277], [-3.188, 9.204, 2.277], [-3.188, 3.682, 2.277], [-1.594, 6.443, 2.277], [3.188, 3.682, 2.277], [0.0, 3.682, 2.277], [-4.783, 8.284, 2.917], [-3.188, 5.522, 2.917], [-1.594, 8.284, 2.917], [-1.594, 2.761, 2.917], [0.0, 5.522, 2.917], [0.0, 0.0, 2.917], [1.594, 2.761, 2.917], [-4.784, 8.296, 4.872], [-3.188, 5.528, 4.876], [-1.596, 8.299, 4.873], [-1.592, 2.761, 4.878], [0.006, 5.52, 4.868], [-0.004, 0.005, 4.886], [1.593, 2.765, 4.885], [-6.377, 9.207, 5.516], [-4.783, 6.459, 5.497], [-3.194, 9.21, 5.521], [-3.186, 3.682, 5.497], [-1.583, 6.452, 5.474], [3.184, 3.686, 5.526], [-0.003, 3.684, 5.518], [-1.559, 6.461, 7.416], [-3.186, 3.677, 7.453], [-6.373, 9.205, 7.48], [-4.785, 6.483, 7.454], [-0.013, 3.687, 7.486], [3.176, 3.691, 7.497], [-3.204, 9.209, 7.491], [-3.166, 5.547, 7.989], [-1.584, 8.293, 8.061], [-7.973, 8.296, 8.109], [0.004, 5.534, 8.104], [1.576, 2.757, 8.113], [-1.607, 2.772, 8.133], [-4.791, 8.297, 8.164], [-3.114, 5.58, 9.894], [-1.548, 8.279, 10.009], [-7.957, 8.296, 10.066], [1.536, 2.733, 10.074], [-1.642, 2.806, 10.119], [0.014, 5.564, 10.093], [-4.784, 8.28, 10.192], [3.14, 3.678, 10.636], [-4.726, 6.403, 10.655], [-3.212, 3.79, 10.675], [-0.017, 3.708, 10.699], [-3.144, 9.214, 10.659], [-1.581, 6.472, 10.684], [1.564, 0.922, 10.807], [-3.931, 5.191, 12.544], [3.117, 3.084, 12.816], [-1.499, 6.564, 12.858], [-2.447, 9.174, 12.855], [1.177, 0.991, 12.99], [-0.36, 3.808, 13.006], [-4.88, 8.178, 14.636], [1.77, 5.642, 14.874], [1.645, 2.901, 15.221], [-4.692, 5.274, 15.246], [-2.031, 6.269, 15.47], [-0.173, 0.817, 15.557], [-2.0, 9.285, 16.903], [-0.41, 3.89, 16.926], [2.555, 4.505, 17.394], [-3.99, 7.311, 17.238], [2.566, 1.622, 17.594], [-3.915, 4.372, 17.751], [-0.164, 1.029, 19.164], [-1.888, 6.544, 19.182], [-1.771, 3.666, 19.483], [-3.377, 9.099, 19.518], [1.021, 4.358, 19.854], [-5.369, 7.075, 19.842], [2.517, 1.885, 21.246], [-3.846, 4.652, 21.39], [-1.07, 5.372, 21.763], [-7.428, 8.136, 21.684], [-1.035, 2.506, 22.053], [-2.631, 8.037, 22.094]]}}, {"contact_face": "(112)", "contact_strains_percent": [0.6, -1.2], "area_angstrom2": 52.8, "formula": "Ga54N54Pb23Rh12", "electron_barrier_eV": 2.2, "hole_barrier_eV": 0.95, "interface_energy_J_per_m2": 1.73, "rough_electron_barrier_at_the_opposite_face_eV": 0.68, "k_mesh": [6, 4, 1], "largest_force_eV_per_angstrom": 0.086, "relaxation_settled": true, "thickest_mixed_layer_angstrom": 0.0, "contact_atoms": 35, "contact_atoms_over_3.6_angstrom_from_the_semiconductors": 24, "structure_from_the_learned_potential": {"lattice_angstrom": [[4.783, 2.761, 0.0], [-4.783, 8.284, 0.0], [3.15, -1.091, 38.623]], "species": ["Pb", "Rh", "Rh", "Pb", "Pb", "Pb", "Rh", "Pb", "Pb", "Rh", "Pb", "Ga", "Ga", "Ga", "Ga", "Ga", "N", "N", "N", "N", "N", "Ga", "N", "Ga", "Ga", "Ga", "Ga", "Ga", "Ga", "N", "N", "N", "N", "N", "N", "Ga", "Ga", "Ga", "Ga", "Ga", "Ga", "N", "N", "N", "N", "N", "N", "Ga", "Ga", "Ga", "Ga", "Ga", "Ga", "N", "N", "N", "N", "N", "N", "Ga", "Ga", "Ga", "Ga", "Ga", "Ga", "N", "N", "N", "N", "N", "N", "Ga", "Ga", "Ga", "Ga", "Ga", "Ga", "N", "N", "N", "N", "N", "N", "Ga", "Ga", "Ga", "Ga", "Ga", "Ga", "N", "N", "N", "N", "N", "N", "Ga", "Ga", "Ga", "Ga", "Ga", "Ga", "N", "N", "N", "N", "N", "N", "Ga", "Ga", "Ga", "Ga", "Ga", "Ga", "N", "N", "N", "N", "N", "N", "Pb", "Pb", "Rh", "Rh", "Pb", "Pb", "Pb", "Pb", "Rh", "Rh", "Pb", "Pb", "Pb", "Pb", "Rh", "Rh", "Pb", "Pb", "Pb", "Pb", "Rh", "Rh", "Pb", "Pb"], "cartesian_positions_angstrom": [[2.392, 4.344, -16.0], [-0.388, 3.725, -15.939], [-2.779, 7.702, -15.846], [-0.784, 9.78, -15.88], [1.916, 7.748, -14.671], [0.724, 1.403, -14.251], [3.16, 5.486, -13.541], [0.268, 4.879, -13.396], [-1.364, 7.648, -13.308], [0.686, 9.739, -13.057], [3.01, 2.842, -12.934], [-1.593, 2.773, -10.992], [1.515, 8.376, -10.893], [-4.716, 8.178, -10.728], [0.002, 5.524, -10.615], [-1.59, 8.269, -10.511], [1.605, 6.5, -10.189], [3.249, 3.697, -10.072], [-0.007, 3.667, -10.091], [-1.622, 6.406, -10.068], [-3.196, 9.181, -10.022], [1.616, 2.755, -10.498], [-0.022, 9.174, -9.939], [1.611, 6.462, -8.178], [3.215, 3.701, -8.106], [-0.014, 3.676, -8.098], [-1.608, 6.418, -8.075], [0.004, 9.194, -8.016], [-3.198, 9.19, -8.029], [1.601, 2.769, -7.492], [0.019, 5.527, -7.511], [3.178, 5.534, -7.488], [-1.605, 8.26, -7.448], [1.599, 8.262, -7.452], [4.774, 2.76, -7.434], [1.6, 8.271, -5.494], [-1.596, 8.274, -5.484], [3.183, 5.528, -5.516], [0.011, 5.524, -5.524], [-0.006, 0.003, -5.479], [1.595, 2.769, -5.51], [0.002, 9.199, -4.877], [-3.188, 9.21, -4.879], [1.593, 6.436, -4.876], [-1.587, 6.432, -4.88], [3.183, 3.689, -4.879], [-0.002, 3.683, -4.891], [0.0, 9.204, -2.917], [-3.188, 9.204, -2.917], [1.594, 6.443, -2.917], [-1.594, 6.443, -2.917], [3.188, 3.682, -2.917], [0.0, 3.682, -2.917], [1.594, 8.284, -2.277], [-1.594, 8.284, -2.277], [3.188, 5.522, -2.277], [0.0, 5.522, -2.277], [0.0, 0.0, -2.277], [1.594, 2.761, -2.277], [1.594, 8.284, -0.32], [-1.594, 8.284, -0.32], [3.188, 5.522, -0.32], [0.0, 5.522, -0.32], [0.0, 0.0, -0.32], [1.594, 2.761, -0.32], [0.0, 9.204, 0.32], [-3.188, 9.204, 0.32], [1.594, 6.443, 0.32], [-1.594, 6.443, 0.32], [3.188, 3.682, 0.32], [0.0, 3.682, 0.32], [0.0, 9.204, 2.277], [-3.188, 9.204, 2.277], [1.594, 6.443, 2.277], [-1.594, 6.443, 2.277], [3.188, 3.682, 2.277], [0.0, 3.682, 2.277], [1.594, 8.284, 2.917], [-1.594, 8.284, 2.917], [3.188, 5.522, 2.917], [0.0, 5.522, 2.917], [0.0, 0.0, 2.917], [1.594, 2.761, 2.917], [1.598, 8.282, 4.874], [-1.596, 8.285, 4.872], [3.19, 5.526, 4.87], [0.004, 5.52, 4.879], [-0.002, 0.007, 4.874], [1.593, 2.769, 4.879], [0.002, 9.207, 5.484], [-3.19, 9.212, 5.498], [1.6, 6.438, 5.511], [-1.59, 6.441, 5.498], [3.185, 3.693, 5.511], [-0.007, 3.679, 5.524], [-0.002, 9.206, 7.441], [-1.591, 6.441, 7.46], [1.591, 0.929, 7.46], [3.185, 3.71, 7.477], [1.614, 6.431, 7.477], [-0.013, 3.677, 7.494], [-1.597, 8.285, 8.045], [4.77, 2.768, 8.054], [1.591, 8.274, 8.054], [1.598, 2.775, 8.091], [0.011, 5.524, 8.09], [-1.593, 2.765, 8.196], [-1.554, 8.311, 10.008], [1.54, 8.295, 10.015], [-0.022, 11.0, 10.014], [1.603, 2.786, 10.045], [0.021, 5.525, 10.045], [-1.572, 2.779, 10.241], [-1.605, 6.441, 10.533], [1.584, 0.92, 10.532], [-0.008, 9.205, 10.635], [0.052, 3.716, 10.746], [1.572, 6.484, 10.777], [3.209, 3.65, 10.777], [-1.834, 6.311, 12.766], [-3.422, 9.064, 12.765], [1.062, 6.943, 12.809], [3.354, 2.98, 12.807], [0.926, 4.22, 12.964], [-0.293, 9.036, 14.068], [-2.36, 4.111, 15.168], [-0.803, 1.43, 15.165], [-0.394, 6.293, 15.24], [2.081, 2.028, 15.236], [-2.842, 7.561, 16.012], [0.732, 4.105, 16.733], [-1.312, 10.261, 17.671], [0.253, 7.521, 17.688], [-1.73, 5.414, 17.679], [0.65, 1.333, 17.667], [2.994, 5.415, 18.532], [-3.008, 7.457, 19.362], [-0.275, 5.334, 20.232], [1.314, 2.654, 20.184], [4.116, 3.291, 20.158], [1.699, 7.409, 20.203], [-0.732, 8.784, 21.051], [2.818, 5.343, 21.982]]}, "structure_relaxed_in_r2scan": {"lattice_angstrom": [[4.783, 2.761, 0.0], [-4.783, 8.284, 0.0], [3.123, -1.125, 38.692]], "species": ["Pb", "Rh", "Rh", "Pb", "Pb", "Pb", "Rh", "Pb", "Pb", "Rh", "Pb", "Ga", "Ga", "Ga", "Ga", "Ga", "N", "N", "N", "N", "N", "Ga", "N", "Ga", "Ga", "Ga", "Ga", "Ga", "Ga", "N", "N", "N", "N", "N", "N", "Ga", "Ga", "Ga", "Ga", "Ga", "Ga", "N", "N", "N", "N", "N", "N", "Ga", "Ga", "Ga", "Ga", "Ga", "Ga", "N", "N", "N", "N", "N", "N", "Ga", "Ga", "Ga", "Ga", "Ga", "Ga", "N", "N", "N", "N", "N", "N", "Ga", "Ga", "Ga", "Ga", "Ga", "Ga", "N", "N", "N", "N", "N", "N", "Ga", "Ga", "Ga", "Ga", "Ga", "Ga", "N", "N", "N", "N", "N", "N", "Ga", "Ga", "Ga", "Ga", "Ga", "Ga", "N", "N", "N", "N", "N", "N", "Ga", "Ga", "Ga", "Ga", "Ga", "Ga", "N", "N", "N", "N", "N", "N", "Pb", "Pb", "Rh", "Rh", "Pb", "Pb", "Pb", "Pb", "Rh", "Rh", "Pb", "Pb", "Pb", "Pb", "Rh", "Rh", "Pb", "Pb", "Pb", "Pb", "Rh", "Rh", "Pb", "Pb"], "cartesian_positions_angstrom": [[2.372, 4.352, -16.026], [-0.398, 3.776, -15.973], [-2.786, 7.732, -15.968], [-0.761, 9.752, -15.967], [1.894, 7.684, -14.732], [0.707, 1.433, -14.42], [3.147, 5.486, -13.525], [0.28, 4.753, -13.345], [-1.502, 7.682, -13.326], [0.714, 9.558, -13.017], [3.063, 2.79, -12.959], [-1.598, 2.772, -10.973], [1.514, 8.371, -10.889], [-4.724, 8.183, -10.73], [0.0, 5.533, -10.614], [-1.581, 8.277, -10.56], [1.607, 6.496, -10.174], [3.245, 3.71, -10.068], [-0.009, 3.67, -10.087], [-1.622, 6.414, -10.065], [-3.197, 9.189, -10.036], [1.619, 2.763, -10.543], [-0.021, 9.181, -9.928], [1.609, 6.465, -8.175], [3.211, 3.704, -8.109], [-0.012, 3.678, -8.107], [-1.608, 6.426, -8.086], [0.001, 9.198, -8.017], [-3.196, 9.196, -8.052], [1.601, 2.771, -7.486], [0.018, 5.529, -7.504], [3.177, 5.538, -7.481], [-1.608, 8.265, -7.444], [1.6, 8.268, -7.447], [4.777, 2.769, -7.434], [1.6, 8.272, -5.494], [-1.599, 8.275, -5.486], [3.183, 5.53, -5.516], [0.009, 5.524, -5.525], [-0.005, 0.006, -5.483], [1.595, 2.769, -5.511], [0.002, 9.202, -4.877], [-3.187, 9.212, -4.875], [1.593, 6.438, -4.874], [-1.587, 6.434, -4.877], [3.183, 3.69, -4.878], [-0.001, 3.685, -4.889], [0.0, 9.204, -2.917], [-3.188, 9.204, -2.917], [1.594, 6.443, -2.917], [-1.594, 6.443, -2.917], [3.188, 3.682, -2.917], [0.0, 3.682, -2.917], [1.594, 8.284, -2.277], [-1.594, 8.284, -2.277], [3.188, 5.522, -2.277], [0.0, 5.522, -2.277], [0.0, 0.0, -2.277], [1.594, 2.761, -2.277], [1.594, 8.284, -0.32], [-1.594, 8.284, -0.32], [3.188, 5.522, -0.32], [0.0, 5.522, -0.32], [0.0, 0.0, -0.32], [1.594, 2.761, -0.32], [0.0, 9.204, 0.32], [-3.188, 9.204, 0.32], [1.594, 6.443, 0.32], [-1.594, 6.443, 0.32], [3.188, 3.682, 0.32], [0.0, 3.682, 0.32], [0.0, 9.204, 2.277], [-3.188, 9.204, 2.277], [1.594, 6.443, 2.277], [-1.594, 6.443, 2.277], [3.188, 3.682, 2.277], [0.0, 3.682, 2.277], [1.594, 8.284, 2.917], [-1.594, 8.284, 2.917], [3.188, 5.522, 2.917], [0.0, 5.522, 2.917], [0.0, 0.0, 2.917], [1.594, 2.761, 2.917], [1.598, 8.281, 4.876], [-1.594, 8.284, 4.874], [3.191, 5.524, 4.87], [0.004, 5.519, 4.881], [-0.001, 0.004, 4.876], [1.593, 2.766, 4.881], [0.003, 9.206, 5.489], [-3.187, 9.209, 5.497], [1.603, 6.437, 5.508], [-1.589, 6.441, 5.497], [3.188, 3.692, 5.509], [-0.005, 3.678, 5.521], [0.001, 9.204, 7.444], [-1.591, 6.44, 7.457], [1.594, 0.924, 7.457], [3.192, 3.708, 7.471], [1.62, 6.432, 7.47], [-0.01, 3.676, 7.488], [-1.596, 8.283, 8.053], [4.774, 2.766, 8.061], [1.595, 8.273, 8.059], [1.604, 2.772, 8.079], [0.015, 5.525, 8.08], [-1.59, 2.763, 8.197], [-1.551, 8.307, 10.015], [1.543, 8.282, 10.022], [-0.026, 10.998, 10.024], [1.614, 2.784, 10.024], [0.029, 5.528, 10.024], [-1.566, 2.777, 10.233], [-1.6, 6.432, 10.531], [1.583, 0.919, 10.533], [-0.005, 9.198, 10.643], [0.065, 3.718, 10.719], [1.575, 6.473, 10.783], [3.206, 3.649, 10.781], [-1.802, 6.304, 12.745], [-3.423, 9.126, 12.745], [1.056, 6.999, 12.829], [3.4, 2.953, 12.83], [0.952, 4.239, 12.866], [-0.335, 9.022, 14.11], [-2.348, 4.145, 15.162], [-0.798, 1.446, 15.164], [-0.428, 6.358, 15.31], [2.059, 2.02, 15.275], [-2.872, 7.557, 16.045], [0.737, 4.109, 16.728], [-1.313, 10.244, 17.682], [0.254, 7.54, 17.72], [-1.72, 5.416, 17.714], [0.652, 1.28, 17.697], [2.998, 5.408, 18.531], [-3.015, 7.449, 19.381], [-0.286, 5.326, 20.216], [1.281, 2.605, 20.202], [4.04, 3.313, 20.153], [1.719, 7.373, 20.172], [-0.729, 8.798, 21.022], [2.754, 5.324, 21.991]]}}, {"contact_face": "(110)", "contact_strains_percent": [0.6, -6.1], "area_angstrom2": 26.4, "formula": "Ga27N27Pb12Rh4", "electron_barrier_eV": 2.97, "hole_barrier_eV": 0.18, "interface_energy_J_per_m2": 1.58, "rough_electron_barrier_at_the_opposite_face_eV": 0.17, "k_mesh": [6, 6, 1], "largest_force_eV_per_angstrom": 0.089, "relaxation_settled": true, "thickest_mixed_layer_angstrom": 0.0, "contact_atoms": 16, "contact_atoms_over_3.6_angstrom_from_the_semiconductors": 11, "structure_from_the_learned_potential": {"lattice_angstrom": [[4.783, 2.761, 0.0], [-4.783, 2.761, 0.0], [0.437, 2.138, 38.999]], "species": ["Pb", "Pb", "Pb", "Ga", "Ga", "N", "N", "N", "Ga", "Ga", "Ga", "Ga", "N", "N", "N", "Ga", "Ga", "Ga", "N", "N", "N", "Ga", "Ga", "Ga", "N", "N", "N", "Ga", "Ga", "Ga", "N", "N", "N", "Ga", "Ga", "Ga", "N", "N", "N", "Ga", "Ga", "Ga", "N", "N", "N", "Ga", "Ga", "Ga", "N", "N", "N", "Ga", "Ga", "Ga", "N", "N", "N", "Pb", "Pb", "Pb", "Pb", "Pb", "Rh", "Rh", "Pb", "Pb", "Pb", "Pb", "Rh", "Rh"], "cartesian_positions_angstrom": [[-4.764, 2.756, -14.299], [-1.592, 2.791, -13.346], [1.641, 2.715, -13.347], [1.593, 2.767, -10.618], [-1.584, 2.748, -10.614], [1.578, 0.906, -10.079], [0.0, 3.706, -10.062], [3.215, 3.66, -10.062], [4.787, 2.757, -10.8], [1.585, 0.912, -8.081], [3.202, 3.671, -8.073], [0.001, 3.692, -8.072], [0.004, -0.002, -7.46], [-1.595, 2.758, -7.485], [1.595, 2.757, -7.484], [-1.594, 2.761, -5.501], [0.001, -0.0, -5.488], [1.595, 2.759, -5.501], [-3.187, 3.68, -4.885], [3.187, 3.682, -4.886], [0.001, 3.679, -4.886], [-3.188, 3.682, -2.917], [3.188, 3.682, -2.917], [0.0, 3.682, -2.917], [-1.594, 2.761, -2.277], [0.0, 0.0, -2.277], [1.594, 2.761, -2.277], [-1.594, 2.761, -0.32], [0.0, 0.0, -0.32], [1.594, 2.761, -0.32], [-3.188, 3.682, 0.32], [3.188, 3.682, 0.32], [0.0, 3.682, 0.32], [-3.188, 3.682, 2.277], [3.188, 3.682, 2.277], [0.0, 3.682, 2.277], [-1.594, 2.761, 2.917], [0.0, 0.0, 2.917], [1.594, 2.761, 2.917], [-1.593, 2.763, 4.879], [0.001, 0.003, 4.879], [1.595, 2.764, 4.879], [-3.188, 3.684, 5.5], [3.188, 3.683, 5.502], [-0.0, 3.684, 5.5], [0.0, 3.685, 7.471], [1.594, 0.924, 7.471], [-1.594, 0.924, 7.477], [-1.594, 2.77, 8.081], [-4.779, 2.762, 8.081], [1.59, 2.762, 8.081], [-1.594, 2.716, 10.065], [1.64, 2.793, 10.064], [-0.045, 0.031, 10.066], [-1.594, 0.926, 10.679], [1.594, 0.925, 10.64], [-0.0, 3.688, 10.642], [0.009, 3.678, 12.898], [1.59, 0.938, 12.898], [3.648, 2.137, 16.182], [-2.727, 2.13, 16.186], [0.461, 2.135, 17.49], [0.464, 4.894, 18.662], [-1.93, 3.518, 18.663], [2.852, 3.516, 19.318], [-0.305, 3.456, 21.015], [1.226, 0.805, 21.016], [2.851, 3.511, 22.562], [-1.928, 3.512, 23.393], [0.461, 4.898, 23.393]]}, "structure_relaxed_in_r2scan": {"lattice_angstrom": [[4.783, 2.761, 0.0], [-4.783, 2.761, 0.0], [0.421, 2.101, 39.017]], "species": ["Pb", "Pb", "Pb", "Ga", "Ga", "N", "N", "N", "Ga", "Ga", "Ga", "Ga", "N", "N", "N", "Ga", "Ga", "Ga", "N", "N", "N", "Ga", "Ga", "Ga", "N", "N", "N", "Ga", "Ga", "Ga", "N", "N", "N", "Ga", "Ga", "Ga", "N", "N", "N", "Ga", "Ga", "Ga", "N", "N", "N", "Ga", "Ga", "Ga", "N", "N", "N", "Ga", "Ga", "Ga", "N", "N", "N", "Pb", "Pb", "Pb", "Pb", "Pb", "Rh", "Rh", "Pb", "Pb", "Pb", "Pb", "Rh", "Rh"], "cartesian_positions_angstrom": [[-4.738, 2.782, -14.362], [-1.568, 2.819, -13.347], [1.647, 2.739, -13.348], [1.59, 2.769, -10.641], [-1.585, 2.747, -10.641], [1.582, 0.909, -10.078], [-0.004, 3.7, -10.052], [3.207, 3.662, -10.054], [4.784, 2.756, -10.82], [1.582, 0.911, -8.094], [3.198, 3.67, -8.082], [-0.003, 3.692, -8.081], [0.001, -0.002, -7.455], [-1.598, 2.758, -7.48], [1.592, 2.756, -7.48], [-1.596, 2.76, -5.504], [-0.0, -0.001, -5.491], [1.593, 2.758, -5.504], [-3.187, 3.681, -4.885], [3.186, 3.681, -4.886], [-0.001, 3.678, -4.886], [-3.188, 3.682, -2.917], [3.188, 3.682, -2.917], [0.0, 3.682, -2.917], [-1.594, 2.761, -2.277], [0.0, 0.0, -2.277], [1.594, 2.761, -2.277], [-1.594, 2.761, -0.32], [0.0, 0.0, -0.32], [1.594, 2.761, -0.32], [-3.188, 3.682, 0.32], [3.188, 3.682, 0.32], [0.0, 3.682, 0.32], [-3.188, 3.682, 2.277], [3.188, 3.682, 2.277], [0.0, 3.682, 2.277], [-1.594, 2.761, 2.917], [0.0, 0.0, 2.917], [1.594, 2.761, 2.917], [-1.595, 2.761, 4.881], [-0.001, 0.0, 4.881], [1.594, 2.762, 4.881], [-3.189, 3.682, 5.498], [3.188, 3.682, 5.501], [-0.0, 3.682, 5.498], [-0.002, 3.681, 7.465], [1.593, 0.92, 7.465], [-1.595, 0.921, 7.469], [-1.596, 2.765, 8.082], [-4.78, 2.758, 8.081], [1.589, 2.759, 8.082], [-1.596, 2.707, 10.055], [1.638, 2.785, 10.053], [-0.047, 0.023, 10.052], [-1.595, 0.918, 10.682], [1.593, 0.918, 10.644], [-0.002, 3.681, 10.645], [0.003, 3.66, 12.877], [1.551, 0.927, 12.874], [3.673, 2.153, 16.216], [-2.727, 2.132, 16.216], [0.475, 2.139, 17.532], [0.48, 4.883, 18.733], [-1.927, 3.528, 18.673], [2.873, 3.518, 19.321], [-0.299, 3.461, 21.041], [1.248, 0.809, 21.041], [2.84, 3.499, 22.567], [-1.879, 3.468, 23.443], [0.453, 4.949, 23.408]]}}], "notes_on_the_results": {"notes": ["at hole barriers under 0.55 eV the Fermi level is inside r²SCAN's own valence band, whose holes may hold the barrier up", "the search could add or remove atoms at the chemical potentials given, as if from a reservoir, and the interface energy includes what that gained; had the two crystals been their only source, with pure elements left over, the same cells would give 1.65 J/m², or less if those elements reacted in turn"]}, "run_times": ["structure search with the learned potential PET-MAD, 4 runs (70 to 169 atoms): 459 to 733 s each on 16 vCPUs (AMD EPYC).", "r²SCAN relaxation in our DFT code, 3 runs (70 to 169 atoms): 163 to 429 s each on 16 vCPUs (AMD EPYC, Intel Xeon).", "r²SCAN single point in our DFT code (169 atoms): 983 s on 16 vCPUs (AMD EPYC).", "r²SCAN single point in our DFT code, 2 runs (70 to 143 atoms): 64 to 225 s each on 16 vCPUs (AMD EPYC)."]}